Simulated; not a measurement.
{"formula": "KNaMoO2F4", "space_group": "P4/nmm", "property": "surface energy and band edges", "of": {"face": "(2 1 1)", "termination": "Na, with F at 0.37 Å beneath it as cut"}, "method": {"name": "r²SCAN on a slab", "program": "dft"}, "notes": ["The cut parts a slightly buckled plane of atoms, and a face that ends in the whole plane can have very different values.", "The slab is bare and stoichiometric. A learned potential (PET-OMat) chose its cut and starting positions, from which r²SCAN relaxed it, with its middle held.", "The remaining notes are on the crystal's structure and ground state.", "The gap in r²SCAN is typically 20 to 30% too narrow, by our tests."], "caution": "Some of these results are doubtful; see the notes after them.", "values": {"surface_energy_J_per_m2": null, "ionisation_energy_eV": null, "electron_affinity_eV": null}, "structure": {"origin_choice": 2, "cell": {"a": 5.953, "c": 8.307}, "sites": [["K", "2a", 0.75, 0.25, 0], ["Na", "2c", 0.25, 0.25, 0.2755], ["Mo", "2c", 0.25, 0.25, 0.7593], ["O", "2c", 0.25, 0.25, 0.5489], ["O", "2c", 0.25, 0.25, 0.9789], ["F", "8j", 0.0206, 0.0206, 0.7673]], "relaxed_in": "r²SCAN", "starting_structure": "a calculated one from the Materials Project", "slab": {"atoms": 126, "thickness_A": 17.7, "surface_cell": {"a": 10.22, "b": 11.83, "gamma": 106.1}}}, "ground_state": {"method": "r²SCAN", "program": "dft", "energy_above_hull_meV_per_atom": 158, "magnetic_order": "none"}, "notes_on_the_results": {"notes": ["More than 3.5 Å below the face, neighbouring atoms move 0.9 Å against each other as the slab relaxes, so it may no longer be a piece of this crystal. So its figures are unreliable, and none is given as a value.", "The cut breaks 6.9 K–F (2.86 Å), 5.2 K–O (2.98 Å), 3.4 Mo–F (1.93 Å), 3.4 Na–F (2.31 Å) and 1.7 Na–O (2.46 Å) bonds per nm², for the two new faces together."], "on_the_method": {"known_error": "None applies, since it gives no value."}}, "run_times": {"this_property": ["The learned potential PET-OMat, first guess at the structure, which DFT may not use (18 atoms): 12 s on 4 vCPUs (Intel Xeon).", "The learned potential PET-OMat, screening and relaxations of candidate slabs, 3 runs (at most 128 atoms): from 90 s (1 face) to 17 min (12 faces) on 16 vCPUs, summing to 22 min.", "r²SCAN relaxation in a fixed cell, 7 runs (cell with vacuum): from 11 s (36 atoms, 9 k-points, 6 steps) to 2.4 min (126 atoms, 4 k-points, 17 steps) on 16 vCPUs (AMD EPYC), summing to 7.2 min.", "r²SCAN single point, 8 runs (cell with vacuum): from 11 s (54 atoms, 4 k-points) to 92 s (126 atoms, 4 k-points) on 16 vCPUs (AMD EPYC), summing to 4.6 min.", "r²SCAN single point, 5 runs: from 13 s (18 atoms, 48 k-points) to 35 s (36 atoms, 16 k-points, cell with vacuum) on 4 vCPUs, summing to 1.8 min.", "r²SCAN single point with band energies, 3 runs (cell with vacuum): from 23 s (54 atoms, 16 k-points, bands at 17 k-points) to 1.8 min (126 atoms, 4 k-points, bands at 14 k-points) on 16 vCPUs (AMD EPYC), summing to 3.0 min.", "r²SCAN single point with band energies (18 atoms, 32 k-points, bands at 1 k-point): 12 s on 4 vCPUs (AMD EPYC).", "HSE06 single point (18 atoms, 32 k-points): 19 s on 16 vCPUs (AMD EPYC).", "HSE06 single point, 2 runs (cell with vacuum): 24 s (36 atoms, 9 k-points) and 69 s (54 atoms, 4 k-points) on 16 vCPUs (AMD EPYC).", "Together these used 10 vCPU-hours.", "These runs were for 4 cuts of its faces together."]}}